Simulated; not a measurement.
{"formula": "Y2PdZn4Ga3", "space_group": "P-4m2", "property": "plasma frequency and Fermi velocity", "method": {"name": "r²SCAN", "program": "The DFT code and BoltzTraP2 26.3.1", "known_error": "In our tests on 28 metals, its plasma frequencies missed the measured ones by 13% in the median and were mostly too high, most of all in the magnets Fe and FeSn, at 1.7 and 2.6 times the measured."}, "notes": ["BoltzTraP2 interpolated the bands from 276 irreducible k-points. The sums over the Fermi surface are at 300 K, without spin–orbit coupling. The plasma frequency is Drude's, unscreened. All electrons are taken to have one mean free path λ, which isn't calculated. Correlations that make electrons heavier are left out."], "values": {"plasma_frequency_eV": 5.03, "rms_fermi_velocity_1e5_m_per_s": 6.53, "resistivity_times_mean_free_path_1e-16_ohm_m2": 13.6, "lowest_plasma_frequency_eV": 4.77, "highest_plasma_frequency_eV": 5.15, "resistivity_times_mean_free_path_along_best_axis_1e-16_ohm_m2": 12.8, "resistivity_times_mean_free_path_along_worst_axis_1e-16_ohm_m2": 15.4}, "structure": {"cell": {"a": 4.111, "c": 10.603}, "sites": [["Y", "2g", 0, 0.5, 0.2505], ["Pd", "1a", 0, 0, 0], ["Zn", "1c", 0.5, 0.5, 0.5], ["Zn", "1d", 0, 0, 0.5], ["Zn", "2g", 0, 0.5, 0.863], ["Ga", "1b", 0.5, 0.5, 0], ["Ga", "2g", 0, 0.5, 0.6375]], "relaxed_in": "r²SCAN", "starting_structure": "a calculated one from the Alexandria database"}, "ground_state": {"method": "r²SCAN", "program": "dft", "energy_above_hull_meV_per_atom": 53, "magnetic_order": "none"}, "notes_on_the_results": {"notes": ["The plasma frequency is 5.15 eV in the ab plane and 4.77 along c, with a root mean square of 5.03. On their own k-mesh, these sums have 0.41 states per eV and atom at the Fermi level.", "The resistivity times λ is 12.8 × 10⁻¹⁶ Ω m² in the ab plane and 15.4 along c, with a harmonic mean of 13.6."]}, "run_times": {"this_property": ["r²SCAN single point with band energies (10 atoms, 256 k-points, bands at 50 k-points): 34 s on 4 vCPUs (Intel Xeon).", "r²SCAN single point with band energies, 4 runs (10 atoms, 256 k-points): from 12 s (bands at 126 k-points) to 50 s (bands at 320 k-points) on 16 vCPUs, summing to 1.8 min.", "BoltzTraP2, band interpolation and Boltzmann transport, 3 runs (10 atoms, 7 bands): from 5 s (50 irreducible k-points) to 7 s (276 irreducible k-points) on 4 vCPUs (AMD EPYC), summing to 18 s.", "Together these used 32 vCPU-minutes."]}}